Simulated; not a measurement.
{"formula": "Pt(NH3)2(OH)Cl·H2O", "space_group": "P2_1/c", "property": "Bader charges", "method": {"name": "r²SCAN+rVV10, with Bader's analysis of the density", "program": "our DFT code", "known_error": "In our tests on over 100 crystals, our DFT code's and VASP's mean charges of an element differed by 0.01 e in the median, and by about 0.3 e at most, in perchlorates, where our DFT code's match a calculation with all the electrons."}, "notes": ["Sites are numbered by element in the order of the structure's list, and are given only where an element's atoms differ by 0.05 e or more.", "A Bader charge is not an oxidation state: in a salt it's usually smaller, and in an alloy it also counts how the atoms share the space.", "Our own script averages the atoms' charges, and gives any maximum of the density on a bond between two like atoms of a non-metal or metalloid to those atoms.", "The values leave out spin–orbit coupling.", "The remaining notes are on the crystal's structure and ground state.", "In a crystal of molecules, the gap in r²SCAN+rVV10 was typically 35 to 45% narrower than by G₀W₀ in our tests.", "With spin–orbit coupling a gap in r²SCAN+rVV10 is usually too narrow, so it needn't be nearer the real one than the gap without."], "values": {"mean_charges_e": {"N": -1.09, "H": 0.5, "Pt": 0.71, "O": -1.23, "Cl": -0.57}, "charges_of_unlike_sites_e": {"H1": 0.61, "H2": 0.43, "H3": 0.43, "H4": 0.45, "H5": 0.43, "H6": 0.64, "H7": 0.46, "H8": 0.45, "H9": 0.62, "O1": -1.16, "O2": -1.3}, "mean_basin_volumes_Å3": {"N": 14.0, "H": 2.8, "Pt": 20.9, "O": 17.3, "Cl": 31.1}}, "structure": {"cell": {"a": 7.733, "b": 4.176, "c": 18.868, "beta": 110.03}, "sites": [["N", "4e", 0.1232, 0.1985, 0.1093], ["N", "4e", 0.3031, 0.2419, 0.3766], ["H", "4e", 0.0072, 0.7692, 0.2383], ["H", "4e", 0.0779, -0.0231, 0.0877], ["H", "4e", 0.2221, 0.1602, 0.1606], ["H", "4e", 0.1837, 0.197, 0.5746], ["H", "4e", 0.2596, 0.0308, 0.8591], ["H", "4e", 0.2659, 0.7559, 0.24], ["H", "4e", 0.3572, 0.1405, 0.3394], ["H", "4e", 0.4056, 0.2588, 0.4278], ["H", "4e", 0.4768, 0.6972, 0.2557], ["Pt", "4e", 0.0902, 0.5296, 0.8844], ["O", "4e", 0.0683, 0.5933, 0.221], ["O", "4e", 0.3896, 0.6342, 0.7562], ["Cl", "4e", 0.2671, 0.6936, 0.0041]], "relaxed_in": "r²SCAN+rVV10", "starting_structure": "a calculated one from the Materials Project"}, "ground_state": {"method": "r²SCAN+rVV10", "program": "our DFT code", "energy_above_hull_meV_per_atom": 62, "magnetic_order": "none"}, "notes_on_the_results": {"notes": ["The basins leave out 2% of the cell, where the density is under 0.001 electrons per bohr³."]}, "run_times": {"this_property": ["Our DFT code, r²SCAN+rVV10 single point with Bader charges (60 atoms, 80 k-points): 37 s on 16 vCPUs (Intel Xeon)."]}}